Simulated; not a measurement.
{"formula": "Mg2FeH6", "space_group": "Fm-3m", "property": "phonon spectrum", "method": {"name": "harmonic phonons by finite displacements in r²SCAN", "program": "The DFT code for the forces and phonopy 4.13 for the interpolation, with our own scripts for the force constants and sums", "known_error": "In our tests of r²SCAN on insulators without moments, the highest optical frequency at Γ, without any longitudinal shift, was typically 1.3% from the measured one (91 crystals) and the entropy at 298 K 1.2% (62), with nine in ten within about 6 and 4%, but one soft polar mode was 30% too low."}, "notes": ["The force constants are from frozen waves at 8 distinct wavevectors, on a superlattice that is at least 17 Å across.", "The LO–TO splitting is from Born charges and ε∞ found by perturbation theory with r²SCAN.", "The sums over the modes are given whether or not the crystal survives to each temperature, and leave out anharmonicity and thermal expansion.", "An instability between the calculated wavevectors could be missed, as could a weak one to a uniform strain.", "The Debye temperature is that of a Debye spectrum with the same mean frequency, and can lie far from the usual one, which rests on the sound waves.", "The dispersion's lines are in the reciprocal axes of the conventional cell, and run from Γ up to the wave that doubles the primitive cell. At ζ = 0 the longitudinal modes have their shift for that direction.", "The remaining notes are on the crystal's structure and ground state.", "The gap in r²SCAN is typically 20 to 30% too narrow, by our tests."], "structure": {"cell": {"a": 6.359}, "sites": [["Mg", "8c", 0.25, 0.25, 0.25], ["Fe", "4a", 0, 0, 0], ["H", "24e", 0.243, 0, 0]], "relaxed_in": "r²SCAN", "starting_structure": "a measured one, of the deuterated compound, from the Crystallography Open Database"}, "values": {"has_imaginary_modes": false, "highest_frequency_cm-1": 2004, "optical_frequencies_at_gamma_cm-1": [195, 195, 195, 212, 212, 212, 236, 236, 236, 843, 843, 843, 924, 924, 924, 1041, 1041, 1041, 1856, 1856, 1856, 1917, 1917, 1971], "frequencies_at_zone_boundary_cm-1": {"L": [155, 155, 214, 214, 223, 223, 230, 303, 304, 417, 439, 439, 793, 829, 829, 899, 899, 936, 1012, 1012, 1016, 1813, 1813, 1933, 1939, 1952, 1952], "X": [160, 160, 163, 212, 212, 219, 268, 268, 291, 373, 562, 562, 804, 826, 826, 875, 905, 905, 988, 988, 1036, 1853, 1854, 1854, 1916, 1927, 2004]}, "dispersion_cm-1": {"(ζ, 0, 0)": {"ζ = 0": [0, 0, 0, 195, 195, 195, 212, 212, 236, 236, 236, 380, 843, 843, 843, 924, 924, 926, 1041, 1041, 1041, 1856, 1856, 1896, 1917, 1917, 1971], "ζ = 1/2": [113, 113, 194, 203, 207, 211, 211, 252, 252, 381, 412, 412, 823, 839, 839, 903, 915, 915, 1016, 1016, 1038, 1855, 1855, 1857, 1922, 1943, 1980], "ζ = 1": [160, 160, 163, 212, 212, 219, 268, 268, 291, 373, 562, 562, 804, 826, 826, 875, 905, 905, 988, 988, 1036, 1853, 1854, 1854, 1916, 1927, 2004]}, "(ζ, ζ, 0)": {"ζ = 0": [0, 0, 0, 195, 195, 195, 212, 212, 236, 236, 236, 380, 843, 843, 843, 924, 924, 926, 1041, 1041, 1041, 1856, 1856, 1896, 1917, 1917, 1971], "ζ = 1/2": [145, 163, 201, 221, 222, 229, 231, 278, 342, 408, 420, 432, 807, 833, 843, 887, 905, 922, 1014, 1014, 1014, 1813, 1854, 1879, 1936, 1952, 1974], "ζ = 1": [160, 160, 163, 212, 212, 219, 268, 268, 291, 373, 562, 562, 804, 826, 826, 875, 905, 905, 988, 988, 1036, 1853, 1854, 1854, 1916, 1927, 2004]}, "(ζ, ζ, ζ)": {"ζ = 0": [0, 0, 0, 195, 195, 195, 212, 212, 236, 236, 236, 380, 843, 843, 843, 924, 924, 926, 1041, 1041, 1041, 1856, 1856, 1896, 1917, 1917, 1971], "ζ = 1/4": [104, 104, 163, 213, 213, 231, 231, 248, 320, 332, 332, 362, 821, 841, 841, 909, 909, 930, 1027, 1027, 1029, 1831, 1831, 1908, 1938, 1938, 1961], "ζ = 1/2": [155, 155, 214, 214, 223, 223, 230, 303, 304, 417, 439, 439, 793, 829, 829, 899, 899, 936, 1012, 1012, 1016, 1813, 1813, 1933, 1939, 1952, 1952]}}, "density_of_states": {"bin_width_cm-1": 200, "percent_of_modes": [11, 27, 7, 0, 24, 9, 0, 0, 0, 22, 0]}, "mean_frequency_cm-1": 848, "mean_frequency_by_element_cm-1": {"Mg": 231, "Fe": 288, "H": 1147}, "debye_temperature_of_the_mean_frequency_K": 1627, "widest_gap_cm-1": 772, "branch_groups": [{"branches": 12, "range_cm-1": [0, 562], "kinetic_energy_percent": {"Mg": 50, "H": 27, "Fe": 23}}, {"branches": 3, "range_cm-1": [793, 844], "kinetic_energy_percent": {"H": 100}}, {"branches": 3, "range_cm-1": [875, 936], "kinetic_energy_percent": {"H": 96}}, {"branches": 3, "range_cm-1": [988, 1041], "kinetic_energy_percent": {"H": 100}}, {"branches": 6, "range_cm-1": [1813, 2004], "kinetic_energy_percent": {"H": 99}}], "zero_point_energy_meV_per_atom": 157.8, "vibrational_free_energy_meV_per_atom": {"50 K": 158, "100 K": 157, "200 K": 153, "298 K": 144, "600 K": 95, "1000 K": -12}, "vibrational_entropy_J_per_K_mol_atoms": {"50 K": 0.3, "100 K": 1.9, "200 K": 6.3, "298 K": 10.4, "600 K": 20.5, "1000 K": 30.5}, "isochoric_heat_capacity_J_per_K_mol_atoms": {"50 K": 0.9, "100 K": 4.2, "200 K": 8.6, "298 K": 11.6, "600 K": 17.5, "1000 K": 21.2}, "isochoric_specific_heat_at_298_K_J_per_g_K": 0.945, "mean_on_site_force_constant_N_per_m": {"Mg": 84, "Fe": 562, "H": 97}, "rms_displacement_along_one_axis_at_298_K_Å": {"Mg": 0.09, "Fe": 0.063, "H": 0.16}, "rms_displacement_along_one_axis_at_0_K_Å": {"Mg": 0.058, "Fe": 0.038, "H": 0.142}}, "measured": ["Measured: highest zone-centre phonon 1873 cm⁻¹ (Raman and inelastic neutron scattering)."], "ground_state": {"method": "r²SCAN", "program": "dft", "energy_above_hull_meV_per_atom": 0, "magnetic_order": "none"}, "notes_on_the_results": {"notes": ["The optical frequencies at Γ are without the shift of the longitudinal modes, which takes none above the highest.", "The zone's boundary is listed only where a wave doubles the cell. The softest mode there has 69% of its kinetic energy on Fe and 25% on Mg, and moves the atoms mostly across the wavevector."]}, "run_times": {"this_property": ["r²SCAN single point, 5 runs (9 atoms, 8×8×8 k-mesh): 9 to 27 s each on 4 vCPUs (AMD EPYC), summing to 1.8 min.", "r²SCAN single point, 30 runs: from 8 s (18 atoms, 256 k-points) to 24 s (36 atoms, 128 k-points) on 16 vCPUs, summing to 8.6 min.", "r²SCAN DFPT permittivity and Born charges with their ground state (9 atoms, 6×6×6 k-mesh, further k-points of its own for the field's response): 14 s on 4 vCPUs (AMD EPYC).", "phonopy, phonon spectrum and thermal properties from given force constants (9 atoms): 4 s on 4 vCPUs (AMD EPYC).", "phonopy, phonon density of states from given force constants (9 atoms): 4 s on 4 vCPUs (AMD EPYC).", "phonopy, phonon dispersion from given force constants (9 atoms): 2 s on 4 vCPUs (AMD EPYC).", "Together these used 2.4 vCPU-hours."]}}